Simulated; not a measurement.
{"formula": "C6H18CoHgN4S5Sb2", "space_group": "P-1", "property": "Bader charges", "method": {"name": "r²SCAN+rVV10, with Bader's analysis of the density", "program": "our DFT code", "known_error": "In our tests on over 100 crystals, our DFT code's and VASP's mean charges of an element differed by 0.01 e in the median, and by about 0.3 e at most, in perchlorates, where our DFT code's match a calculation with all the electrons."}, "notes": ["Sites are numbered by element in the order of the structure's list, and are given only where an element's atoms differ by 0.05 e or more.", "A Bader charge is not an oxidation state: in a salt it's usually smaller, and in an alloy it also counts how the atoms share the space.", "Our own script averages the atoms' charges, and gives any maximum of the density on a bond between two like atoms of a non-metal or metalloid to those atoms.", "The values leave out spin–orbit coupling.", "The remaining notes are on the crystal's structure and ground state.", "Without a U, the gap in r²SCAN+rVV10 of a compound with moments on an open d shell can be several times too narrow.", "r²SCAN+rVV10 can choose the wrong magnetic order, or give one to a crystal that really has none."], "structure": {"cell": {"a": 7.325, "b": 10.376, "c": 12.273, "alpha": 69.37, "beta": 78.31, "gamma": 86.62}, "sites": [["N", "2i", 0.0089, 0.2653, 0.2831], ["N", "2i", 0.1492, 0.9547, 0.2576], ["N", "2i", 0.2171, 0.2146, 0.0853], ["N", "2i", 0.4833, 0.2208, 0.2146], ["H", "2i", -0.0064, 0.106, 0.0744], ["H", "2i", 0.0073, 0.9391, 0.282], ["H", "2i", 0.0396, 0.358, -0.0146], ["H", "2i", 0.054, 0.3534, 0.2899], ["H", "2i", 0.0923, 0.7768, 0.6436], ["H", "2i", 0.1605, 0.6102, 0.8356], ["H", "2i", 0.1485, 0.787, 0.8185], ["H", "2i", 0.151, 0.8822, 0.1145], ["H", "2i", 0.1698, 0.4223, 0.0627], ["H", "2i", 0.1916, 0.119, 0.9612], ["H", "2i", 0.2064, 0.8698, 0.3106], ["H", "2i", 0.3601, 0.9578, 0.115], ["H", "2i", 0.3494, 0.6608, 0.9527], ["H", "2i", 0.4151, 0.3259, 0.931], ["H", "2i", 0.4287, 0.8609, 0.7799], ["H", "2i", 0.4402, 0.4133, 0.0948], ["H", "2i", 0.4839, 0.1618, 0.0171], ["H", "2i", 0.4791, 0.7282, 0.7354], ["Hg", "2i", 0.1688, 0.3391, 0.7212], ["Co", "2i", 0.2226, 0.1284, 0.2863], ["Sb", "2i", 0.2934, 0.5747, 0.3722], ["Sb", "2i", 0.4323, 0.1759, 0.5286], ["C", "2i", 0.0674, 0.6983, 0.8259], ["C", "2i", 0.092, 0.3327, 0.0683], ["C", "2i", 0.146, 0.104, 0.0559], ["C", "2i", 0.2082, 0.9662, 0.1321], ["C", "2i", 0.4096, 0.2547, 0.0223], ["C", "2i", 0.4956, 0.6832, 0.9088], ["S", "2i", 0.1529, 0.603, 0.2001], ["S", "2i", 0.1462, 0.3487, 0.4963], ["S", "2i", 0.2591, 0.0142, 0.4811], ["S", "2i", 0.3222, 0.0993, 0.7433], ["S", "2i", 0.4132, 0.5141, 0.6997]], "relaxed_in": "r²SCAN+rVV10", "starting_structure": "a measured one from the Crystallography Open Database"}, "values": {"mean_charges_e": {"N": -1.14, "H": 0.16, "Hg": 0.54, "Co": 1.16, "Sb": 1.18, "C": 0.32, "S": -0.86}, "charges_of_unlike_sites_e": {"N1": -1.16, "N2": -1.14, "N3": -1.1, "N4": -1.16, "H1": 0.02, "H2": 0.42, "H3": 0.03, "H4": 0.43, "H5": 0.41, "H6": 0.04, "H7": 0.01, "H8": 0.05, "H9": 0.04, "H10": 0.04, "H11": 0.39, "H12": 0.03, "H13": 0.03, "H14": 0.06, "H15": 0.41, "H16": 0.04, "H17": 0.02, "H18": 0.41, "S1": -0.8, "S2": -0.85, "S3": -0.92, "S4": -0.88, "S5": -0.85}, "mean_basin_volumes_Å3": {"N": 11.6, "H": 5.4, "Hg": 24.3, "Co": 11.6, "Sb": 25.8, "C": 7.5, "S": 30.3}}, "ground_state": {"method": "r²SCAN+rVV10", "program": "our DFT code", "energy_above_hull_meV_per_atom": 88, "magnetic_order": "antiferromagnetic"}, "run_times": {"this_property": ["Our DFT code, r²SCAN+rVV10 single point with Bader charges (74 atoms, 48 k-points, spin-polarised): 4.6 min on 16 vCPUs (AMD EPYC)."]}}